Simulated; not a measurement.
{"formula": "Ba2Mg2As3", "space_group": "C2/m", "property": "orbital make-up of the electronic states", "method": {"name": "r²SCAN+rVV10, with Löwdin's projections of the states", "program": "our DFT code", "known_error": "In our tests on 61 crystals, our DFT code and VASP agreed within 0.05 eV on a centre and 1 point on a share nine times in ten, but another choice of orbitals often changes a share by 10 to 60% of itself, and typically moves a centre by 0.1 eV, or by 0.3 for an early metal's d and 0.7 for a metal's p."}, "notes": ["Our DFT code projects the states on free atoms' orbitals, made orthogonal by Löwdin's method, and our own script averages over energy, so counts and shares are approximate.", "A shell's centre is the mean energy of the middle 80% of its filled states, over all its element's atoms, and its marks are the means around their 10% and 90% points. Its count includes its share of the bonds, so a formally empty shell has one too.", "Energies are from the valence-band top, and states are counted down to −17 eV. A shell may have gaps between its marks, so its centre is a mean and needn't be a level. Weight in a distant band can pull a mark far out, and the centre too.", "The shares of the highest filled and the lowest empty state are means over any states that are degenerate with them. Those within 0.3 eV can differ, since a flatter band nearby can outweigh that state.", "The rest of the states lies in shells that aren't named, such as most elements' outer s, or in no orbital, as between the atoms. Most metals' empty p shells aren't projected on, so their neighbours' counts and shares take in part of that weight.", "The empty d shell of Ba is projected on for the shares, and not for the counts.", "The d shell of Ba is wide enough to take in part of the neighbours' states, so its weight in the filled states can be too high.", "These states are calculated without spin–orbit coupling, which would split Ba 5p."], "caution": "The crystal's structure or ground state is in some doubt; see the notes after the results.", "values": {"filled_shells": {"Ba 5p": {"electrons_per_atom": 6.0, "centre_eV": -13.44, "lower_mark_eV": -13.8, "upper_mark_eV": -12.7}, "As 4s": {"electrons_per_atom": 1.8, "centre_eV": -10.08, "lower_mark_eV": -11.7, "upper_mark_eV": -8.1}, "As 4p": {"electrons_per_atom": 4.8, "centre_eV": -2.04, "lower_mark_eV": -3.8, "upper_mark_eV": -0.8}}, "shares_within_0.3_eV_of_the_valence_band_top_percent": {"As 4p": 76, "Ba 5d": 20, "the rest": 3}, "shares_within_0.3_eV_of_the_conduction_band_bottom_percent": {"Ba 5d": 49, "As 4p": 31, "As 4s": 5, "the rest": 14}, "shares_of_the_highest_filled_state_percent": {"As 4p": 82, "Ba 5d": 15, "the rest": 3}, "shares_of_the_lowest_empty_state_percent": {"Ba 5d": 61, "As 4p": 23, "As 4s": 3, "the rest": 13}}, "structure": {"cell": {"a": 17.202, "b": 4.517, "c": 12.689, "beta": 126.27}, "sites": [["Ba", "4i", 0.113, 0, 0.4607], ["Ba", "4i", 0.2294, 0, 0.8311], ["Mg", "4i", 0.0856, 0, 0.1509], ["Mg", "4i", 0.4642, 0, 0.1825], ["As", "4i", 0.109, 0, 0.9583], ["As", "4i", 0.3507, 0, 0.7058], ["As", "4i", 0.4325, 0, 0.3802]], "relaxed_in": "r²SCAN+rVV10", "starting_structure": "a calculated one, made by putting other elements into a structure from the Materials Project or the Crystallography Open Database and relaxing it with the learned potential PET-OMat"}, "ground_state": {"method": "r²SCAN+rVV10", "program": "our DFT code", "energy_above_hull_meV_per_atom": 8, "magnetic_order": "none"}, "notes_on_the_results": {"notes": ["The highest energy at which Ba 5p holds most of the states is −13.14 eV, and the next band begins 1.75 eV above that.", "The remaining notes are on the crystal's structure and ground state.", "At its size, the gap in r²SCAN+rVV10 is typically 20 to 40% too narrow, by our tests, and can be under half the real one."]}, "run_times": {"this_property": ["Our DFT code, r²SCAN+rVV10 single point with density of states, 2 runs (14 atoms, 7×7×7 k-mesh, 13×13×13 k-mesh for the density of states): 2.4 to 2.5 min each on 16 vCPUs (AMD EPYC).", "Of these, the runs added for the analysis of the shells (methods run: r²SCAN+rVV10) used 40 vCPU-minutes.", "Of these, the runs added for the analysis of the band edges (methods run: r²SCAN+rVV10) used 39 vCPU-minutes.", "A calculation may also rest on runs that weren't added for it."]}}